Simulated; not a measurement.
{"formula": "La2Pd3PtAl4", "space_group": "P-4m2", "property": "relaxed structure and formation energy", "method": {"name": "r²SCAN", "program": "dft", "known_error": "On alloys and other crystals with few anions or none in our tests, it missed measured formation enthalpies by 0.05 eV per atom and volumes by 1.5% on average. Its competing phases and elements may have used any of our builds. Put on one zero, their energies agreed within 0.13 meV per atom in nine of ten, but about one magnetic run in fifty ended in another state."}, "notes": ["A learned potential took the relaxation's first steps, and DFT finished it. No distortion of lower symmetry was looked for, except any that an order of spins or orbitals brings, so the crystal may be unstable against one.", "The values with spin–orbit coupling rest on a further run, with no atom moved. All the others leave it out.", "The hull is built from a list of measured and predicted phases of these elements, in the same method. Most of those were relaxed by a learned potential and then loosely by DFT, which in a few left the potential's cell as it was.", "In our tests the cohesive energies of 22 transition metals missed by 0.4 eV per atom on average, and a compound carries its elements' errors in proportion.", "The states at the Fermi level are averaged over about 0.1 eV.", "A label such as Pd1 counts that element's sites, in the structure's order.", "The formation energy is relative to double hcp La, fcc Pd (ferromagnetic in r²SCAN, unlike the real metal; the moments lower that metal by about 10 meV per Pd atom), fcc Pt and fcc Al.", "Our list of phases has no other structure of this formula, so none was compared."], "caution": "Some of these results are doubtful; see the notes after them.", "values": {"formation_energy_eV_per_atom": -0.956, "energy_above_hull_meV_per_atom": 25, "cohesive_energy_eV_per_atom": 4.98, "band_gap_eV": 0.0, "states_at_fermi_level_per_eV_per_atom": 0.73, "unenhanced_sommerfeld_coefficient_mJ_per_K2_per_mol_of_atoms": 1.72, "density_g_per_cm3": 7.6, "volume_Å3_per_atom": 19.67, "magnetic_order": "none", "formation_energy_with_spin_orbit_eV_per_atom": -0.952, "band_gap_with_spin_orbit_eV": 0.0, "states_at_fermi_level_with_spin_orbit_per_eV_per_atom": 0.69, "dimensions_of_bonding": 3, "is_polar": false, "nearest_neighbours_Å": {"Pd–Al": 2.52, "Pt–Al": 2.52, "La–Pd": 3.34}, "neighbours": {"La": "6 Pd (2 at 3.34 and 4 at 3.35 Å), 2 Pt at 3.34 Å and 8 Al (4 at 3.36 and 4 at 3.38 Å)", "Pd1": "4 Al at 2.52 Å, 4 Pt at 3.11 Å and 4 La at 3.34 Å [distorted cuboctahedron]", "Pd2": "5 Al (1 at 2.53 and 4 at 2.56 Å) and 4 La at 3.35 Å", "Pt": "4 Al at 2.52 Å, 4 Pd at 3.11 Å and 4 La at 3.34 Å [distorted cuboctahedron]", "Al1 and Al2": "4 Pd at 2.56 Å, 4 Al at 3.11 Å and 4 La at 3.38 Å", "Al3": "3 Pd (2 at 2.52 and 1 at 2.53 Å), 2 Pt at 2.52 Å and 4 La at 3.36 Å"}, "lowest_mixture_of_other_formulas": [{"formula": "LaPdPtAl2", "space_group": "P4/nmm", "share_of_atoms": 0.5, "formation_energy_eV_per_atom": -1.073, "structure_is_from": "OQMD"}, {"formula": "LaPd2Al3", "space_group": "P6/mmm", "share_of_atoms": 0.171, "formation_energy_eV_per_atom": -0.877, "structure_is_from": "the Materials Project"}, {"formula": "LaPd3Al2", "space_group": "Pnma", "share_of_atoms": 0.171, "formation_energy_eV_per_atom": -0.915, "structure_is_from": "OQMD"}, {"formula": "La3Pd4Al4", "space_group": "Immm", "share_of_atoms": 0.157, "formation_energy_eV_per_atom": -0.875, "structure_is_from": "Alexandria"}], "energy_above_that_mixture_meV_per_atom": 25}, "structure": {"cell": {"a": 4.396, "c": 10.178}, "sites": [["La", "2g", 0, 0.5, 0.2477], ["Pd", "1a", 0, 0, 0], ["Pd", "2g", 0, 0.5, 0.6297], ["Pt", "1b", 0.5, 0.5, 0], ["Al", "1c", 0.5, 0.5, 0.5], ["Al", "1d", 0, 0, 0.5], ["Al", "2g", 0, 0.5, 0.8782]], "relaxed_in": "r²SCAN", "before_relaxation": {"source": "a calculated one from the Alexandria database", "space_group": "P-4m2", "cell": {"a": 4.412, "c": 10.222}, "sites": [["La", "2g", 0, 0.5, 0.2488], ["Pd", "1a", 0, 0, 0], ["Pd", "2g", 0, 0.5, 0.6295], ["Pt", "1b", 0.5, 0.5, 0], ["Al", "1c", 0.5, 0.5, 0.5], ["Al", "1d", 0, 0, 0.5], ["Al", "2g", 0, 0.5, 0.8774]]}}, "notes_on_the_results": {"notes": ["In a separate calculation of its elastic constants at 0 K, a strain lowered the structure's energy, so it came out mechanically unstable. These values are for it undistorted.", "No lower state came from starting with parallel or opposed spins."]}, "run_times": {"relaxation_and_ground_state": ["The learned potential PET-MAD, first guess at the structure, which DFT may not use (10 atoms): 10 s on 4 vCPUs (AMD EPYC).", "r²SCAN single point, 8 runs (10 atoms): from 12 s (196 k-points, light settings) to 34 s (192 k-points, spin-polarised, light settings) on 4 vCPUs (AMD EPYC), summing to 3.1 min.", "r²SCAN single point, 4 runs (20 atoms, spin-polarised, light settings): from 20 s (98 k-points) to 28 s (96 k-points) on 16 vCPUs (AMD EPYC), summing to 89 s.", "r²SCAN relaxation (10 atoms, 196 k-points, 4 steps): 24 s on 4 vCPUs (AMD EPYC).", "r²SCAN single point with band energies (10 atoms, 256 k-points, bands at 115 k-points): 12 s on 16 vCPUs (AMD EPYC).", "r²SCAN single point with density of states (10 atoms, 147 k-points, 1,176-point k-mesh for the density of states): 10 s on 16 vCPUs (AMD EPYC).", "r²SCAN+SOC single point with density of states (10 atoms, 147 k-points, 1,176-point k-mesh for the density of states): 32 s on 16 vCPUs (AMD EPYC).", "Together these used 53 vCPU-minutes."]}}